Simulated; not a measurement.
{"film": "amorphous In–Ga oxide (In:Ga = 2:1)", "defect": "two H in an oxygen vacancy", "method": "Plane-wave PAW DFT in VASP 6.6.1, with the potentials In_d, Ga_d_GW, Zn, O and H, at 450 eV, in a periodic amorphous cell of about 72 metal atoms, made self-consistent at the one k-point (¼, ¼, ¼). Each run begins with a rough one in PBEsol, which in a charged cell gives a BRMIX warning, as it starts from neutral atoms. Every run is a single point at a structure that r²SCAN relaxed in our DFT code, in a cell that a learned potential had quenched. A defect's structure is a minimum from a search about one site. It needn't be the lowest there, nor its charge the stable one. The cell has one defect for about 100 O, and a uniform background cancels any charge. Its O are matched to the perfect film's by the least movement, which also names any vacant site, and a distance from the defect is from the nearest of that site and its H. r²SCAN and LAK are meta-GGAs, and HSE06 is a screened hybrid. A shift is a core electron's binding energy, as XPS sees it, less its element's mean in the perfect cell. An initial-state shift has no hole, and is that of the depth of r²SCAN's 1s level, for the metals too. A shift with the hole comes from the cost in total energy of taking an electron from one atom's O 1s, In 3d, Ga 2p or Zn 2p shell and out of the cell, while the valence electrons relax, without spin, and the atoms and the other core electrons are held. That cost less the 1s level's depth is set against its mean over eight O, or two atoms of that metal, drawn at random from the perfect cell, and the difference is added to the initial-state shift. A defect's cell is aligned with the perfect one on the levels of the half of the atoms that lie furthest from the defect. The atoms described are any hydroxyl's O, the nearest metal to any H on metal and, where electrons are trapped, the nearby metal or pair of metals whose spheres gain most s electrons in r²SCAN. Beside an H, those must also match the metals that hold the electrons in our DFT code. If that leaves no O or no metal, the most changed one is added, which is that within 4 Å whose 1s level the defect moves most, up or down. In, Ga and Zn count as bonded to O within 2.65, 2.35 and 2.5 Å, and to H within 2.45, 2.2 and 2.25, and H to O within 1.3. Sites with no such form, which can be most of them, give no value. Two sites that lead to one form count once, and a quantity is over those that have it in all its methods.", "film's_making": "The film is modelled by 8 cubic, periodic and stoichiometric cells of 180 atoms, with no surface and no hydrogen of their own. A learned potential cooled each from a melt, at 10 K/ps from 1,900 to 700 K, at no pressure. r²SCAN relaxed the cells to zero pressure, though a cube keeps a shear stress of about 1 GPa, and aged them: it put a vacancy (neutral, and +2) or a proton at each O, or a hydride beside each metal atom, relaxed, undid that and relaxed again, and kept any form that was over 0.04 eV lower with no O–O or metal–metal bond. A wider search can still find lower ones. A sputtered or ALD film isn't made so, and its structure may differ.", "known_errors": "An initial-state shift can have the wrong sign beside a defect: in our first 450 or so defects, r²SCAN's hole added 0.4 to 1.0 eV at a hydroxyl, and took 0.3 to 1.0 eV from a metal with trapped electrons, 0.2 ± 0.1 from a hydride's metal and 0.1 ± 0.2 from an O beside a vacancy. Beside a charged defect that was alone, with no free carriers, the shifts would be roughly 0.2 eV higher for each positive charge and lower for each negative one, which can be 100% of them, and that isn't added. The few drawn atoms leave the zero of the shifts with a hole unsure by about 0.04 eV, or 8% of a shift of 0.5 eV. In five defects' cells, a cutoff of 600 eV or four k-points moved r²SCAN's shifts by at most 0.01 eV, or 2% of their mean size. Between gases, such shifts were within about 5% of those of PySCF with all electrons, though each metal had only two or three gases. No larger cell was tried, and no second code has repeated a film.", "lab_check": "Against hydroxyls' measured O 1s shifts in eight crystalline hydroxides and oxyhydroxides, r²SCAN's were 14% (0.16 eV) off on average, mostly too small, which passes our bar of 25%. LAK's and HSE06's were 12% off. In amorphous InGaZnO₄, ZnGa₂O₄ and ZnAl₂O₄, seven separations of O 1s from a metal's line, less the same in that metal's own oxide, were 92% (0.23 eV) off in r²SCAN, which misses that bar, though the sources themselves scatter by 0.1 to 0.3 eV. The shifts of metal–metal bonds in GaSe and InSe had the right sign and were 33% too small, but are too few for a test. No shift at a vacancy or a hydride was checked.", "summary_of": "XPS shifts", "density_g/cm³": 6.44, "cells": 8, "the Ga 2p shift of the nearest metal to an H on metal at charge +2, with the hole, in eV": {"values": 5, "how_many_of_those_are_of_a_form_that": {"leaves a lasting rearrangement of the film": 2}, "mean": {"r²SCAN": 0.31, "LAK": 0.3, "HSE06": 0.32}, "standard_deviation": {"r²SCAN": 0.24, "LAK": 0.22, "HSE06": 0.25}, "least": {"r²SCAN": -0.01, "LAK": 0.01, "HSE06": 0.01}, "most": {"r²SCAN": 0.59, "LAK": 0.56, "HSE06": 0.64}}, "the Ga 2p shift of the nearest metal to an H on metal at charge 0, with the hole, in eV": {"values": 9, "how_many_of_those_are_of_a_form_that": {"leaves a lasting rearrangement of the film": 2, "relaxes to another structure in HSE06": 1}, "mean": {"r²SCAN": -0.07, "LAK": -0.08, "HSE06": -0.08}, "standard_deviation": {"r²SCAN": 0.25, "LAK": 0.25, "HSE06": 0.28}, "least": {"r²SCAN": -0.38, "LAK": -0.4, "HSE06": -0.42}, "most": {"r²SCAN": 0.39, "LAK": 0.37, "HSE06": 0.42}, "mean_by_the_atom's_neighbours,_or_for_a_hydroxyl's_H_by_its_O's": {"3 O and 1 H (5 values)": {"r²SCAN": 0.01, "LAK": -0.02, "HSE06": 0.0}, "4 O and 1 H (4 values)": {"r²SCAN": -0.16, "LAK": -0.15, "HSE06": -0.18}}}, "the In 3d shift of the nearest metal to an H on metal at charge 0, with the hole, in eV": {"values": 7, "how_many_of_those_are_of_a_form_that": {"leaves a lasting rearrangement of the film": 2, "relaxes to another structure in HSE06": 1}, "mean": {"r²SCAN": 0.04, "LAK": 0.05, "HSE06": 0.03}, "standard_deviation": {"r²SCAN": 0.23, "LAK": 0.24, "HSE06": 0.24}, "least": {"r²SCAN": -0.2, "LAK": -0.2, "HSE06": -0.22}, "most": {"r²SCAN": 0.4, "LAK": 0.42, "HSE06": 0.43}, "mean_by_the_atom's_neighbours,_or_for_a_hydroxyl's_H_by_its_O's": {"4 O and 1 H (3 values)": {"r²SCAN": -0.11, "LAK": -0.12, "HSE06": -0.13}, "5 O and 1 H (4 values)": {"r²SCAN": 0.15, "LAK": 0.17, "HSE06": 0.15}}}, "the O 1s shift of a hydroxyl's O at charge +2, with the hole, in eV": {"values": 8, "how_many_of_those_are_of_a_form_that": {"leaves a lasting rearrangement of the film": 2}, "mean": {"r²SCAN": 1.55, "LAK": 1.69, "HSE06": 1.56}, "standard_deviation": {"r²SCAN": 0.39, "LAK": 0.41, "HSE06": 0.4}, "least": {"r²SCAN": 1.07, "LAK": 1.19, "HSE06": 1.07}, "most": {"r²SCAN": 2.26, "LAK": 2.42, "HSE06": 2.29}}, "the O 1s shift of the most changed O within 4 Å at charge 0, with the hole, in eV": {"values": 8, "how_many_of_those_are_of_a_form_that": {"leaves a lasting rearrangement of the film": 2, "relaxes to another structure in HSE06": 1}, "mean": {"r²SCAN": -0.09, "LAK": -0.09, "HSE06": -0.09}, "standard_deviation": {"r²SCAN": 0.37, "LAK": 0.38, "HSE06": 0.38}, "least": {"r²SCAN": -0.84, "LAK": -0.86, "HSE06": -0.86}, "most": {"r²SCAN": 0.4, "LAK": 0.4, "HSE06": 0.43}}, "the change from the perfect film in the mean initial-state shift of the O other than a hydroxyl's within 4 Å of the defect at charge +2, in eV": {"values": 8, "how_many_of_those_are_of_a_form_that": {"leaves a lasting rearrangement of the film": 2}, "mean": {"r²SCAN": 0.15}, "standard_deviation": {"r²SCAN": 0.03}, "least": {"r²SCAN": 0.09}, "most": {"r²SCAN": 0.19}}, "the change from the perfect film in the mean initial-state shift of the O within 4 Å of the defect at charge 0, in eV": {"values": 8, "how_many_of_those_are_of_a_form_that": {"leaves a lasting rearrangement of the film": 2, "relaxes to another structure in HSE06": 1}, "mean": {"r²SCAN": 0.0}, "standard_deviation": {"r²SCAN": 0.09}, "least": {"r²SCAN": -0.11}, "most": {"r²SCAN": 0.19}}, "the change from the perfect film in the number of the cell's O other than a hydroxyl's with an initial-state shift of over +0.8 eV at charge +2": {"values": 8, "how_many_of_those_are_of_a_form_that": {"leaves a lasting rearrangement of the film": 2}, "mean": {"r²SCAN": 1.0}, "standard_deviation": {"r²SCAN": 1.69}, "least": {"r²SCAN": -2.0}, "most": {"r²SCAN": 3.0}}, "the change from the perfect film in the number of the cell's O with an initial-state shift of over +0.8 eV at charge 0": {"values": 8, "how_many_of_those_are_of_a_form_that": {"leaves a lasting rearrangement of the film": 2, "relaxes to another structure in HSE06": 1}, "mean": {"r²SCAN": 0.25}, "standard_deviation": {"r²SCAN": 0.71}, "least": {"r²SCAN": -1.0}, "most": {"r²SCAN": 1.0}}}